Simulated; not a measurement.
{"material": "amorphous Si₅₀Ba₃₃Ti₁₇ oxide", "nominal_atomic_percent": {"Ba": 12.36, "O": 62.55, "Si": 18.73, "Ti": 6.37}, "how_its_cells_were_made": "The learned potential PET-MAD-S 1.6 cooled 6 melts of about 100 atoms (starting temperature 3700 to 4300 K) at 82 to 95 K/ps, with its pressure corrected to DFT's, to 45% of their starting temperature, and then to 300 K in a few ps. VASP, in r²SCAN+rVV10 without spin, then relaxed each glass's atoms and volume at 0 K. Springs kept the hot anions from pairing. So fast a quench leaves more disorder than a real glass has, and the composition may really crystallise or unmix.", "cell": "Number 6 of 6. One cell's values scatter about the glass's.", "atoms_in_the_cell": {"Ba": 13, "O": 63, "Si": 19, "Ti": 6}, "structure": {"method": "A learned potential's quench, last relaxed in r²SCAN+rVV10 by our DFT code.", "cubic_cell_side_angstrom": 11.512, "positions_angstrom": {"Ba": [[2.68, 6.79, 3.19], [10.08, 9.97, 6.06], [10.05, 6.26, 3.87], [10.56, 3.27, 11.3], [2.41, 2.89, 2.35], [9.74, 9.45, 10.69], [4.0, 6.2, 7.76], [9.03, 6.08, 7.93], [6.18, 3.22, 1.7], [10.69, 2.25, 4.82], [5.03, 8.26, 11.0], [1.93, 11.26, 9.64], [4.31, 1.55, 6.2]], "O": [[9.26, 1.87, 8.49], [1.84, 6.01, 6.17], [0.05, 11.37, 3.45], [6.17, 10.04, 9.26], [7.49, 7.64, 10.69], [8.88, 4.09, 5.5], [8.15, 6.9, 5.65], [7.05, 5.04, 11.34], [1.98, 8.3, 0.89], [0.15, 1.72, 1.57], [2.43, 0.9, 4.16], [10.81, 11.33, 9.33], [4.44, 0.82, 10.35], [4.67, 5.47, 10.32], [0.64, 7.7, 4.6], [2.22, 8.35, 6.81], [6.12, 7.79, 7.48], [0.87, 9.0, 10.12], [6.88, 9.44, 5.78], [11.06, 0.78, 6.83], [9.45, 5.97, 11.27], [7.9, 0.12, 11.13], [4.5, 1.26, 1.75], [10.97, 5.08, 1.66], [0.4, 6.54, 11.12], [6.5, 5.5, 3.43], [8.9, 0.27, 4.48], [6.68, 4.97, 8.64], [0.39, 2.12, 9.01], [6.14, 0.15, 4.57], [7.33, 0.49, 2.29], [8.57, 2.33, 0.94], [7.39, 2.11, 6.61], [3.15, 10.66, 0.71], [5.02, 7.02, 1.74], [7.73, 6.8, 1.7], [3.37, 2.46, 8.7], [4.18, 4.29, 3.72], [1.74, 4.63, 9.39], [2.75, 7.04, 10.23], [1.01, 4.24, 4.35], [2.52, 5.32, 1.06], [4.97, 6.38, 5.31], [10.46, 7.75, 1.52], [2.1, 9.89, 3.0], [5.62, 3.12, 10.38], [1.45, 10.34, 5.46], [9.72, 11.4, 1.42], [6.39, 8.16, 3.7], [5.65, 10.67, 0.35], [6.09, 4.03, 5.59], [11.13, 7.42, 7.0], [0.58, 10.64, 0.97], [2.72, 3.66, 6.56], [6.64, 1.26, 8.91], [3.19, 10.87, 7.42], [7.39, 2.41, 4.05], [8.67, 8.73, 8.15], [4.05, 9.58, 5.28], [3.2, 3.18, 11.2], [0.33, 3.93, 6.95], [4.82, 10.23, 2.7], [8.06, 11.19, 7.44]], "Si": [[6.08, 4.66, 10.05], [4.58, 11.23, 1.42], [6.35, 6.93, 2.59], [10.73, 1.08, 8.36], [0.96, 7.43, 6.15], [7.87, 1.21, 7.89], [2.76, 9.81, 6.31], [1.45, 4.45, 5.86], [1.93, 9.84, 1.4], [7.52, 0.75, 3.9], [7.53, 3.26, 5.48], [1.59, 11.08, 4.03], [4.16, 2.39, 10.14], [10.75, 6.39, 0.77], [7.91, 6.43, 0.1], [5.34, 5.01, 4.52], [11.25, 0.22, 1.86], [1.45, 7.76, 10.87], [8.38, 0.75, 1.04]], "Ti": [[1.64, 3.31, 8.26], [2.88, 5.13, 10.92], [5.56, 9.91, 4.31], [6.21, 0.02, 10.25], [6.56, 7.55, 5.7], [7.16, 9.45, 7.75]]}}, "density": {"method": "The volume that VASP's r²SCAN+rVV10 gave after the learned potential's quench.", "known_error": "It was 4% from the measured density (root mean square) in 45 oxide glasses and dense films.", "g_per_cm3": 3.93}, "thermal_conductivity": {"method": "Calculated by the harmonic theory of Allen and Feldman, in r²SCAN+rVV10 without spin, by our plane-wave PAW DFT code. That relaxed the cell's atoms again at its volume, to 0.003 eV/Å, and found its force constants by perturbation theory, at 500 eV and Γ. They were interpolated to 4×4×4 wavevectors, with the long-ranged forces of the Born charges. A mode's diffusivity sums its couplings to the others by the heat flux, and we gave that sum's delta function a Gaussian's standard deviation of 1.2 meV, which is four spacings of the lower half of the modes. The modes have Bose–Einstein statistics, and the structure is frozen at every temperature. Anharmonicity, the long free paths of sound waves, any electrons' heat and a film's interfaces are left out.", "known_error": "It usually reads low, and it failed its check on films. For about 55 bulk oxide glasses at room temperature, it gave a median 0.8 of the measured value, and 0.65 to 1.1 for eight in ten. About a quarter of those were measured as diffusivities, which we multiplied by our own heat capacities. For 19 oxide and nitride films the median was 0.8 too, but that range was 0.5 to 1.6, and it predicted the changes between one laboratory's films no better than assuming none. In–Zn and In–Ga–Zn oxides read 0.45 to 0.75, and no oxide of Hf or Zr could be checked. Other temperatures are nearly unchecked, and the cold values can be much lower still, as Si₃N₄'s was at 100 K.", "at_300_k_w_per_m_k": 0.571, "along_x_y_and_z_at_300_k_w_per_m_k": [0.61, 0.578, 0.524], "by_temperature_w_per_m_k": {"100 K": 0.332, "150 K": 0.426, "200 K": 0.49, "250 K": 0.536, "300 K": 0.571, "400 K": 0.618, "500 K": 0.648, "600 K": 0.667}}, "dielectric_response": {"method": "Perturbation theory in r²SCAN+rVV10 by our DFT code, on a shifted 2×2×2 mesh, with the ions' part from the harmonic modes at Γ. One soft mode can dominate that part in a cell.", "known_error": "These weren't themselves checked against measurements. In 356 oxide cells both constants were a median 2% above those of a method in VASP, whose static constant erred by about 25% against measured oxides. That one was 1.6 to 1.8 times too high for five of nine films with much La or Zr, and only 0.4 to 0.6 of the four highest measured constants, those of Nb₂O₅, SrTa₂O₆, LaLuO₃ and a bismuth borate.", "electronic_dielectric_constant": 3.0, "static_dielectric_constant": 11.2, "mean_born_charges_e": {"Ba": 2.7, "O": -1.9, "Si": 3.2, "Ti": 4.02}}, "run_times": ["r²SCAN+rVV10 relaxation, perturbation theory with a field and Allen–Feldman sums in our DFT code (101 atoms): 571 s on 16 vCPUs (AMD EPYC)."]}